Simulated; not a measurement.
{"series": "N_Se in monolayer WSe₂", "what_changes": "the biaxial strain", "about": "These values are gathered from the members' own records, and the series may have further members that aren't given here. A pair of members is compared in the methods that have both. The methods disagree on it if two put it in opposite orders, each by more than any stated margin, and it's otherwise too close to tell if one is within that margin. Signs are counted likewise. A percentage is null where the mean size is within the margin. Agreement between methods doesn't show that they're right.", "quantities": [{"quantity": "the neutral defect's formation energy, with every element from its own phase, in eV", "methods_and_checks": ["Plane-wave DFT, of single defects or pairs in free-standing monolayers, in cells of 72 to 252 sites at Γ, with no spin–orbit coupling. Each charge's lowest shape and spin was searched for, and charged cells are corrected to a lone defect. HSE06, r²SCAN+rVV10 and rev-vdW-DF2 are relaxed on their own lattices. The screened hybrid, whose exact exchange follows the sheet's screening, is a single point on HSE06's structure. X_Y is X on a site of Y, v a vacancy, ad an adatom and i an interstitial. The levels missed their lab check, by about 15% of the gap against 12 that were measured on substrates, and ordered those no better than chance. HSE06's type of doping was right in 24 of 26 cases. No formation energy was checked against a measurement."], "members": [{"member": "-2%", "HSE06": 1.39, "r²SCAN+rVV10": 0.94, "rev-vdW-DF2": 0.84}, {"member": "0%", "HSE06": 1.6, "r²SCAN+rVV10": 1.15, "rev-vdW-DF2": 1.03}, {"member": "+2%", "HSE06": 1.8, "r²SCAN+rVV10": 1.35, "rev-vdW-DF2": 1.21}, {"member": "+4%", "HSE06": 1.99, "r²SCAN+rVV10": 1.53, "rev-vdW-DF2": 1.37}], "agreement": {"margin": 0.1, "all methods": {"on_each_member's_sign": {"agree": 4, "disagree": 0}, "on_each_pair's_order": {"agree": 6, "disagree": 0}}, "r²SCAN+rVV10 against HSE06": {"on_each_member's_sign": {"agree": 4, "disagree": 0}, "on_each_pair's_order": {"agree": 6, "disagree": 0}, "mean_difference": -0.453, "mean_absolute_difference_as_percent_of_the_mean_size": 26.7, "mean_absolute_difference_in_changes_between_members_as_percent_of_their_mean_size": 1.5}, "rev-vdW-DF2 against HSE06": {"on_each_member's_sign": {"agree": 4, "disagree": 0}, "on_each_pair's_order": {"agree": 6, "disagree": 0}, "mean_difference": -0.583, "mean_absolute_difference_as_percent_of_the_mean_size": 34.4, "mean_absolute_difference_in_changes_between_members_as_percent_of_their_mean_size": 11.5}}}, {"quantity": "the (+1/0) level, in eV above the middle of each method's own gap", "methods_and_checks": ["Plane-wave DFT, of single defects or pairs in free-standing monolayers, in cells of 72 to 252 sites at Γ, with no spin–orbit coupling. Each charge's lowest shape and spin was searched for, and charged cells are corrected to a lone defect. HSE06, r²SCAN+rVV10 and rev-vdW-DF2 are relaxed on their own lattices. The screened hybrid, whose exact exchange follows the sheet's screening, is a single point on HSE06's structure. X_Y is X on a site of Y, v a vacancy, ad an adatom and i an interstitial. The levels missed their lab check, by about 15% of the gap against 12 that were measured on substrates, and ordered those no better than chance. HSE06's type of doping was right in 24 of 26 cases. No formation energy was checked against a measurement."], "members": [{"member": "-2%", "note": "HSE06's gap is 2.15 eV. At the charge +1 the carrier is lower when spread over the cell in HSE06, where a higher state that holds it is counted.", "HSE06": -1.4, "screened hybrid": -1.36, "r²SCAN+rVV10": -1.25, "rev-vdW-DF2": -1.13}, {"member": "0%", "note": "HSE06's gap is 2.08 eV.", "HSE06": -1.24, "screened hybrid": -1.19, "r²SCAN+rVV10": -1.1, "rev-vdW-DF2": -1.07}, {"member": "+2%", "note": "HSE06's gap is 1.79 eV.", "HSE06": -0.95, "screened hybrid": -0.91, "r²SCAN+rVV10": -0.83, "rev-vdW-DF2": -0.81}, {"member": "+4%", "note": "HSE06's gap is 1.49 eV.", "HSE06": -0.72, "screened hybrid": -0.68, "r²SCAN+rVV10": -0.63, "rev-vdW-DF2": -0.6}], "agreement": {"margin": 0.1, "all methods": {"on_each_member's_sign": {"agree": 4, "disagree": 0}, "on_each_pair's_order": {"agree": 5, "disagree": 0, "too_close_to_tell": 1}}, "screened hybrid against HSE06": {"on_each_member's_sign": {"agree": 4, "disagree": 0}, "on_each_pair's_order": {"agree": 6, "disagree": 0}, "mean_difference": 0.0425, "mean_absolute_difference_as_percent_of_the_mean_size": 3.9, "mean_absolute_difference_in_changes_between_members_as_percent_of_their_mean_size": 1.3}, "r²SCAN+rVV10 against HSE06": {"on_each_member's_sign": {"agree": 4, "disagree": 0}, "on_each_pair's_order": {"agree": 6, "disagree": 0}, "mean_difference": 0.125, "mean_absolute_difference_as_percent_of_the_mean_size": 11.6, "mean_absolute_difference_in_changes_between_members_as_percent_of_their_mean_size": 8.6}, "rev-vdW-DF2 against HSE06": {"on_each_member's_sign": {"agree": 4, "disagree": 0}, "on_each_pair's_order": {"agree": 5, "disagree": 0, "too_close_to_tell": 1}, "mean_difference": 0.175, "mean_absolute_difference_as_percent_of_the_mean_size": 16.2, "mean_absolute_difference_in_changes_between_members_as_percent_of_their_mean_size": 20.6}}}, {"quantity": "the (0/-1) level, in eV above the middle of each method's own gap", "methods_and_checks": ["Plane-wave DFT, of single defects or pairs in free-standing monolayers, in cells of 72 to 252 sites at Γ, with no spin–orbit coupling. Each charge's lowest shape and spin was searched for, and charged cells are corrected to a lone defect. HSE06, r²SCAN+rVV10 and rev-vdW-DF2 are relaxed on their own lattices. The screened hybrid, whose exact exchange follows the sheet's screening, is a single point on HSE06's structure. X_Y is X on a site of Y, v a vacancy, ad an adatom and i an interstitial. The levels missed their lab check, by about 15% of the gap against 12 that were measured on substrates, and ordered those no better than chance. HSE06's type of doping was right in 24 of 26 cases. No formation energy was checked against a measurement."], "members": [{"member": "-2%", "note": "HSE06's gap is 2.15 eV.", "HSE06": -0.31, "screened hybrid": -0.29, "r²SCAN+rVV10": -0.25, "rev-vdW-DF2": -0.2}, {"member": "0%", "note": "HSE06's gap is 2.08 eV.", "HSE06": -0.21, "screened hybrid": -0.18, "r²SCAN+rVV10": -0.15, "rev-vdW-DF2": -0.16}, {"member": "+2%", "note": "HSE06's gap is 1.79 eV.", "HSE06": 0.0, "screened hybrid": 0.03, "r²SCAN+rVV10": 0.07, "rev-vdW-DF2": 0.05}, {"member": "+4%", "note": "HSE06's gap is 1.49 eV.", "HSE06": 0.17, "screened hybrid": 0.18, "r²SCAN+rVV10": 0.19, "rev-vdW-DF2": 0.2}], "agreement": {"margin": 0.1, "all methods": {"on_each_member's_sign": {"agree": 3, "disagree": 0, "too_close_to_tell": 1}, "on_each_pair's_order": {"agree": 5, "disagree": 0, "too_close_to_tell": 1}}, "screened hybrid against HSE06": {"on_each_member's_sign": {"agree": 3, "disagree": 0, "too_close_to_tell": 1}, "on_each_pair's_order": {"agree": 5, "disagree": 0, "too_close_to_tell": 1}, "mean_difference": 0.0225, "mean_absolute_difference_as_percent_of_the_mean_size": 13.0, "mean_absolute_difference_in_changes_between_members_as_percent_of_their_mean_size": 4.2}, "r²SCAN+rVV10 against HSE06": {"on_each_member's_sign": {"agree": 3, "disagree": 0, "too_close_to_tell": 1}, "on_each_pair's_order": {"agree": 5, "disagree": 0, "too_close_to_tell": 1}, "mean_difference": 0.0525, "mean_absolute_difference_as_percent_of_the_mean_size": 30.4, "mean_absolute_difference_in_changes_between_members_as_percent_of_their_mean_size": 9.1}, "rev-vdW-DF2 against HSE06": {"on_each_member's_sign": {"agree": 3, "disagree": 0, "too_close_to_tell": 1}, "on_each_pair's_order": {"agree": 5, "disagree": 0, "too_close_to_tell": 1}, "mean_difference": 0.06, "mean_absolute_difference_as_percent_of_the_mean_size": 34.8, "mean_absolute_difference_in_changes_between_members_as_percent_of_their_mean_size": 14.5}}}]}